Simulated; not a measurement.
{"formula": "Cs2Cr2UO9(NO3)2", "space_group": "P-1", "property": "relaxed structure and formation energy", "method": {"name": "r²SCAN", "program": "dft", "known_error": "On compounds of Pa to Cm in our tests, with or without rVV10, it missed over 50 measured formation enthalpies by 0.07 to 0.08 eV per atom and 147 volumes by 2.2% on average. Its competing phases and elements may have used any of our builds. Put on one zero, their energies agreed within 0.13 meV per atom in nine of ten, but about one magnetic run in fifty ended in another state."}, "notes": ["The values with spin–orbit coupling rest on a further run, with no atom moved. All the others leave it out. With Pa to Cm we haven't tested the coupling's effect on the formation energy against measurement, and it can differ much between functionals and between programs.", "The hull is built from a list of measured and predicted phases of these elements, in the same method. Most of those were relaxed by a learned potential and then loosely by DFT, which in a few left the potential's cell as it was.", "In our tests the cohesive energies of 22 transition metals missed by 0.4 eV per atom on average, and a compound carries its elements' errors in proportion.", "In our tests the cohesive energies of Th to Cm missed by up to 1 eV per atom.", "A label such as Cs1 counts that element's sites, in the structure's order.", "Our list of phases has no other structure of this formula, so none was compared.", "Uranium has no stable isotope, so this crystal is radioactive.", "Where empty 5f levels set the gap, that in r²SCAN can be far narrower than a hybrid functional's, and we haven't tested it against measurement.", "With spin–orbit coupling a gap in r²SCAN is usually too narrow, so it needn't be nearer the real one than the gap without."], "caution": "Some of these results are doubtful; see the notes after them.", "values": {"formation_energy_eV_per_atom": -1.726, "energy_above_hull_meV_per_atom": 0, "cohesive_energy_eV_per_atom": 4.73, "band_gap_eV": 2.6, "gap_is_direct": true, "least_direct_gap_eV": 2.6, "density_g_per_cm3": 3.82, "volume_Å3_per_atom": 17.31, "magnetic_order": "none", "formation_energy_with_spin_orbit_eV_per_atom": -1.729, "band_gap_with_spin_orbit_eV": 2.48, "least_direct_gap_with_spin_orbit_eV": 2.48, "dimensions_of_bonding": 3, "is_polar": false, "nearest_neighbours_Å": {"N–O": 1.21, "Cr–O": 1.59, "U–O": 1.77, "Cs–O": 3.1}, "neighbours": {"Cs1": "11 O at 3.10 to 3.68 Å [1 more O at 3.84 Å]", "Cs2": "11 O at 3.14 to 3.76 Å [1 more O at 3.88 Å]", "Cr1 and Cr2": "4 O at 1.59 to 1.77 Å [CrO₄ tetrahedron, uneven bonds]", "U": "8 O (2 at 1.77 to 1.78 and 6 at 2.35 to 2.55 Å, the nearest two 178° apart) [distorted UO₈ hexagonal bipyramid]", "N1 and N2": "3 O at 1.21 to 1.28 Å", "O1 and O14": "1 U at 1.77 to 1.78 Å and 1 Cs at 3.10 to 3.24 Å", "O2": "1 N at 1.21 Å and 2 Cs at 3.27 and 3.68 Å", "O3": "1 N at 1.28 Å, 1 U at 2.55 Å and 2 Cs at 3.25 and 3.35 Å", "O4": "1 N at 1.22 Å and 2 Cs at 3.31 and 3.32 Å", "O5": "1 N at 1.27 Å, 1 U at 2.53 Å and 2 Cs at 3.19 and 3.76 Å", "O6, O8, O10 and O13": "1 Cr at 1.59 to 1.60 Å and 2 Cs at 3.14 to 3.38 Å", "O7 and O9": "1 N at 1.27 Å, 1 U at 2.52 to 2.54 Å and 1 Cs at 3.16 to 3.29 Å", "O11": "1 Cr at 1.65 Å, 1 U at 2.36 Å and 1 Cs at 3.60 Å", "O12": "1 Cr at 1.64 Å and 1 U at 2.35 Å", "O15": "2 Cr at 1.77 Å (122° apart) and 1 Cs at 3.49 Å"}, "shortest_distances_of_other_pairs_Å": {"Cr–Cr": 3.09, "Cs–N": 3.71, "Cr–U": 3.73, "Cs–Cr": 3.79}, "lowest_mixture_of_other_formulas": [{"formula": "Cs2UO2(NO3)4", "space_group": "P2_1/c", "share_of_atoms": 0.477, "formation_energy_eV_per_atom": -1.243, "structure_is_from": "the Materials Project"}, {"formula": "Cs2Cr2O7", "space_group": "C2/c", "share_of_atoms": 0.188, "formation_energy_eV_per_atom": -2.046, "structure_is_by_analogy": true}, {"formula": "CrUO6", "space_group": "C2", "share_of_atoms": 0.182, "formation_energy_eV_per_atom": -2.488, "structure_is_from": "our own calculations"}, {"formula": "CsCr3O8", "space_group": "C2/m", "share_of_atoms": 0.136, "formation_energy_eV_per_atom": -2.076, "structure_is_by_analogy": true}, {"formula": "O2", "space_group": "C2/m", "share_of_atoms": 0.017, "formation_energy_eV_per_atom": -0.028, "structure_is_from": "the Materials Project"}], "energy_above_that_mixture_meV_per_atom": -13}, "structure": {"cell": {"a": 8.227, "b": 8.381, "c": 11.883, "alpha": 71.27, "beta": 88.65, "gamma": 79.13}, "sites": [["Cs", "2i", 0.1891, 0.3584, 0.3947], ["Cs", "2i", 0.2285, 0.0952, 0.0663], ["Cr", "2i", 0.3188, 0.8098, 0.4518], ["Cr", "2i", 0.4906, 0.6757, 0.2564], ["U", "2i", 0.2793, 0.7685, 0.7726], ["N", "2i", 0.1429, 0.1407, 0.7271], ["N", "2i", 0.1854, 0.5626, 0.0104], ["O", "2i", 0.0835, 0.7529, 0.7221], ["O", "2i", 0.0929, 0.2924, 0.7084], ["O", "2i", 0.1248, 0.027, 0.8256], ["O", "2i", 0.1309, 0.4779, 0.1013], ["O", "2i", 0.1532, 0.7259, 0.9738], ["O", "2i", 0.1728, 0.7045, 0.4732], ["O", "2i", 0.2198, 0.0816, 0.6506], ["O", "2i", 0.2605, 0.9933, 0.3545], ["O", "2i", 0.2758, 0.4945, 0.9437], ["O", "2i", 0.3029, 0.6935, 0.2174], ["O", "2i", 0.3764, 0.8315, 0.5773], ["O", "2i", 0.4046, 0.5146, 0.7358], ["O", "2i", 0.4344, 0.1738, 0.8358], ["O", "2i", 0.4711, 0.7867, 0.8284], ["O", "2i", 0.4917, 0.6958, 0.4]], "relaxed_in": "r²SCAN", "before_relaxation": {"source": "a measured one from the Crystallography Open Database", "space_group": "P-1", "cell": {"a": 8.148, "b": 8.299, "c": 11.805, "alpha": 70.88, "beta": 88.97, "gamma": 79.34}, "sites": [["Cs", "2i", 0.1996, 0.3525, 0.399], ["Cs", "2i", 0.2253, 0.0984, 0.0624], ["Cr", "2i", 0.3177, 0.8109, 0.4523], ["Cr", "2i", 0.4895, 0.6744, 0.2572], ["U", "2i", 0.2778, 0.7701, 0.7728], ["N", "2i", 0.1341, 0.1419, 0.7293], ["N", "2i", 0.1931, 0.5597, 0.013], ["O", "2i", 0.0833, 0.7477, 0.7246], ["O", "2i", 0.0837, 0.292, 0.7119], ["O", "2i", 0.1194, 0.026, 0.8276], ["O", "2i", 0.1425, 0.4752, 0.1048], ["O", "2i", 0.1582, 0.7252, 0.9748], ["O", "2i", 0.1736, 0.7015, 0.4773], ["O", "2i", 0.2079, 0.0832, 0.651], ["O", "2i", 0.2558, 0.9931, 0.3521], ["O", "2i", 0.2846, 0.493, 0.9465], ["O", "2i", 0.2965, 0.6971, 0.2192], ["O", "2i", 0.375, 0.8395, 0.5766], ["O", "2i", 0.4102, 0.5189, 0.7341], ["O", "2i", 0.4366, 0.1757, 0.8368], ["O", "2i", 0.4672, 0.7947, 0.8265], ["O", "2i", 0.4934, 0.697, 0.4015]]}}, "measured": ["Measured at an unlisted temperature: a = 8.148 Å, b = 8.299 Å, c = 11.805 Å, α = 70.88°, β = 88.97° and γ = 79.34° (Inorganic Chemistry, 2013; COD 4334531). The relaxed volume is 2.8% larger. In the measured cell, the relaxed fractional coordinates put every atom within 0.10 Å of its measured place."], "notes_on_the_results": {"notes": ["DFT reaches this structure both by itself and after a learned potential has taken the relaxation's first steps. No distortion of lower symmetry was looked for, except any that an order of spins or orbitals brings, so the crystal may be unstable against one.", "Through its 4 O, each Cr shares corners with 1 Cr (Cr–O–Cr 122°) and 1 U. Through its 8 O, U shares edges with 2 N, and corners with 2 Cr. Through its 3 O, each N shares an edge with 1 U. That count leaves out Cs.", "The formation energy is relative to bcc Cs, antiferromagnetic bcc Cr, α-U, N₂ molecules and O₂ molecules.", "The CsCr₃O₈ in the mixture lies 7 meV per atom below a measured form, which is in space group Pnma (COD 1542252).", "The relaxed crystal is itself among the listed phases, and the Materials Project or the COD lists a sample in its space group.", "No moments survive from a start with parallel spins.", "The band gap is direct, at a point near k = (0.27, 0.07, −0.2). The conduction bands are as low at the zone-boundary point k = (0.5, 0, 0), to within 0.01 eV. Here k is in the reciprocal axes of the conventional cell.", "Its band edges weren't searched for again with spin–orbit coupling, so its gap with that may be too wide."]}, "run_times": {"relaxation_and_ground_state": ["The learned potential PET-OMat, first guess at the structure, which DFT may not use (44 atoms): 25 s on 4 vCPUs (AMD EPYC).", "r²SCAN single point, 4 runs (44 atoms): from 11 s (12 k-points) to 38 s (72 k-points) on 16 vCPUs (AMD EPYC), summing to 1.7 min.", "r²SCAN relaxation, 2 runs (44 atoms): 2.3 min (12 k-points, 9 steps) and 4.7 min (18 k-points, 13 steps) on 16 vCPUs (AMD EPYC).", "r²SCAN single point with band energies, 2 runs (44 atoms, 18 k-points): 40 s (bands at 52 k-points) and 54 s (bands at 96 k-points) on 16 vCPUs (AMD EPYC).", "r²SCAN+SOC single point with band energies (44 atoms, 12 k-points, bands at 14 k-points): 54 s on 16 vCPUs (AMD EPYC).", "Together these used 3.0 vCPU-hours."]}}